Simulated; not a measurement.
{"formula": "C13H11N3O7", "space_group": "P2_1", "property": "Bader charges", "method": {"name": "r²SCAN+rVV10, with Bader's analysis of the density", "program": "our DFT code", "known_error": "In our tests on over 100 crystals, our DFT code's and VASP's mean charges of an element differed by 0.01 e in the median, and by about 0.3 e at most, in perchlorates, where our DFT code's match a calculation with all the electrons."}, "notes": ["Sites are numbered by element in the order of the structure's list, and are given only where an element's atoms differ by 0.05 e or more.", "A Bader charge is not an oxidation state: in a salt it's usually smaller, and in an alloy it also counts how the atoms share the space.", "Our own script averages the atoms' charges, and gives any maximum of the density on a bond between two like atoms of a non-metal or metalloid to those atoms."], "caution": "The crystal's structure or ground state is in some doubt; see the notes after the results.", "structure": {"cell": {"a": 9.118, "b": 5.951, "c": 11.93, "beta": 95.25}, "sites": [["C", "2a", 0.0645, 0.0374, 0.3832], ["C", "2a", 0.0753, 0.8406, 0.3218], ["C", "2a", 0.1574, 0.0709, 0.4807], ["C", "2a", 0.1748, 0.6735, 0.3587], ["C", "2a", 0.1992, 1, 0.9611], ["C", "2a", 0.2246, 0.1218, 0.8657], ["C", "2a", 0.2515, 0.0661, 0.0686], ["C", "2a", 0.2601, 0.9074, 0.5151], ["C", "2a", 0.2687, 0.706, 0.456], ["C", "2a", 0.302, 0.323, 0.8777], ["C", "2a", 0.3275, 0.2676, 0.0773], ["C", "2a", 0.3245, 0.4685, 0.7774], ["C", "2a", 0.3525, 0.3979, 0.9848], ["H", "2a", -0.0142, 0.1661, 0.3546], ["H", "2a", 0.0058, 0.817, 0.2441], ["H", "2a", 0.1521, 0.2249, 0.5285], ["H", "2a", 0.1803, 0.5159, 0.3139], ["H", "2a", 0.1812, 0.0613, 0.784], ["H", "2a", 0.2304, 0.9699, 0.1423], ["H", "2a", 0.3508, 0.105, 0.6458], ["H", "2a", 0.357, 0.4974, 0.5698], ["H", "2a", 0.3603, 0.8283, 0.6769], ["H", "2a", 0.4087, 0.5574, 0.9959], ["H", "2a", 0.4726, 0.9438, 0.5876], ["O", "2a", 0.0392, 0.7621, 0.8577], ["O", "2a", 0.1038, 0.6763, 0.0316], ["O", "2a", 0.316, 0.3747, 0.6817], ["O", "2a", 0.3467, 0.6728, 0.7954], ["O", "2a", 0.3587, 0.2299, 0.27], ["O", "2a", 0.3714, 0.5486, 0.4912], ["O", "2a", 0.4282, 0.5416, 0.1973], ["N", "2a", 0.1076, 0.7983, 0.9489], ["N", "2a", 0.3754, 0.3519, 0.1897], ["N", "2a", 0.3665, 0.9462, 0.6116]], "relaxed_in": "r²SCAN+rVV10", "starting_structure": "a measured one from the Crystallography Open Database"}, "values": {"mean_charges_e": {"C": 0.25, "H": 0.27, "O": -0.81, "N": -0.15}, "charges_of_unlike_sites_e": {"C1": -0.01, "C2": -0.03, "C3": 0.0, "C4": -0.01, "C5": 0.26, "C6": 0.04, "C7": 0.06, "C8": 0.26, "C9": 0.58, "C10": 0.03, "C11": 0.25, "C12": 1.77, "C13": 0.02, "H1": 0.06, "H2": 0.05, "H3": 0.09, "H4": 0.08, "H5": 0.12, "H6": 0.18, "H7": 0.53, "H8": 0.65, "H9": 0.52, "H10": 0.13, "H11": 0.51, "O1": -0.47, "O2": -0.49, "O3": -1.28, "O4": -1.26, "O5": -0.47, "O6": -1.24, "O7": -0.49, "N1": 0.39, "N2": 0.38, "N3": -1.22}, "mean_basin_volumes_Å3": {"C": 10.0, "H": 4.6, "O": 16.2, "N": 8.7}}, "ground_state": {"method": "r²SCAN+rVV10", "program": "our DFT code", "energy_above_hull_meV_per_atom": 389, "magnetic_order": "none"}, "notes_on_the_results": {"notes": ["The remaining notes are on the crystal's structure and ground state.", "Its volume ends 7% smaller than in the measured structure from which it began. The calculation leaves out thermal and zero-point expansion.", "In our tests on crystals of molecules, so narrow a gap in r²SCAN+rVV10 was typically 25 to 40% narrower than HSE06's, which may itself be too narrow."]}, "run_times": {"this_property": ["Our DFT code, r²SCAN+rVV10 single point with Bader charges (68 atoms, 72 k-points): 42 s on 16 vCPUs (AMD EPYC)."]}}